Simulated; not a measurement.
{"material": "amorphous Sb₂₀Te₄₃Se₃₇", "nominal_atomic_percent": {"Sb": 20.0, "Se": 37.0, "Te": 43.0}, "how_its_cells_were_made": "A learned potential (a NEP) cooled 6 melts of about 100 atoms (starting temperature 1200 K) at 0.7 K/ps, under 0.3 GPa, and another, PET-MAD, annealed them. VASP, in r²SCAN+rVV10 without spin, then relaxed each glass's atoms and volume at 0 K. The melts were cooled under a load, which was chosen to bring six trial glasses near their measured densities. So fast a quench leaves more disorder than a real glass has, and the composition may really crystallise or unmix.", "cell": "Number 6 of 6. One cell's values scatter about the glass's.", "atoms_in_the_cell": {"Sb": 20, "Se": 37, "Te": 43}, "structure": {"method": "A learned potential's quench, last relaxed in r²SCAN+rVV10 by our DFT code.", "cubic_cell_side_angstrom": 14.86, "positions_angstrom": {"Sb": [[3.06, 1.8, 6.75], [14.02, 0.63, 7.12], [9.31, 2.37, 10.82], [9.57, 2.92, 3.21], [11.58, 5.09, 0.47], [13.96, 8.09, 0.65], [0.79, 5.0, 14.44], [12.91, 10.0, 5.46], [14.83, 4.33, 8.25], [10.83, 3.0, 7.34], [11.49, 6.72, 8.65], [11.01, 6.84, 4.41], [2.47, 8.33, 4.37], [5.1, 1.6, 10.1], [11.41, 10.65, 14.22], [3.73, 12.87, 14.67], [3.08, 5.12, 10.82], [4.25, 12.67, 6.61], [3.98, 9.15, 0.72], [3.04, 2.21, 14.19]], "Se": [[11.34, 13.24, 14.45], [0.98, 11.9, 3.96], [12.92, 5.4, 6.74], [5.92, 13.74, 8.19], [13.5, 12.47, 4.89], [4.94, 3.54, 11.89], [2.52, 10.63, 13.95], [13.96, 10.55, 14.72], [12.28, 1.46, 0.66], [9.53, 0.96, 8.48], [1.8, 5.93, 5.19], [6.57, 2.87, 8.33], [1.1, 3.9, 12.11], [0.69, 2.68, 5.96], [9.0, 7.64, 6.08], [5.68, 7.16, 2.63], [6.23, 12.1, 14.8], [3.21, 4.61, 0.41], [9.63, 4.96, 8.88], [13.52, 2.25, 9.12], [8.51, 0.08, 3.34], [14.8, 8.93, 3.98], [7.4, 8.3, 9.53], [2.11, 7.7, 1.82], [12.23, 10.39, 11.75], [2.65, 2.27, 9.26], [6.9, 3.05, 3.01], [10.32, 4.45, 12.63], [0.95, 7.49, 13.64], [2.13, 14.2, 6.94], [3.76, 11.03, 2.62], [6.14, 10.25, 5.18], [1.15, 1.98, 1.19], [11.95, 1.05, 5.47], [4.84, 0.94, 0.8], [9.07, 3.91, 5.62], [11.99, 7.25, 14.01]], "Te": [[0.38, 7.69, 10.76], [4.46, 7.12, 12.43], [5.84, 6.01, 5.68], [8.49, 10.15, 6.06], [6.78, 2.64, 0.5], [9.67, 12.61, 3.21], [7.51, 8.85, 2.36], [4.25, 8.4, 8.43], [12.84, 2.8, 3.5], [5.09, 14.26, 4.39], [1.15, 0.22, 12.29], [10.88, 12.96, 6.17], [7.01, 6.03, 14.51], [3.51, 9.31, 11.03], [8.64, 13.19, 11.74], [13.52, 5.5, 2.72], [11.47, 0.64, 11.59], [7.53, 14.46, 5.78], [12.06, 13.57, 8.71], [0.84, 11.89, 10.12], [0.14, 7.94, 7.84], [0.59, 14.35, 1.11], [5.39, 5.16, 8.27], [8.1, 5.51, 11.97], [12.17, 13.09, 2.06], [6.41, 11.49, 11.72], [2.1, 9.81, 7.38], [13.58, 11.17, 8.52], [9.7, 1.56, 0.35], [3.86, 4.71, 4.29], [9.43, 8.28, 11.17], [3.58, 13.68, 11.91], [11.39, 9.34, 3.1], [10.14, 10.89, 10.21], [12.97, 2.28, 13.16], [7.42, 0.84, 12.43], [9.43, 5.81, 2.28], [13.3, 5.64, 10.62], [7.94, 8.7, 14.45], [1.53, 14.36, 3.77], [7.17, 10.82, 9.03], [6.31, 11.61, 2.65], [14.16, 12.97, 12.15]]}}, "density": {"method": "The volume that VASP's r²SCAN+rVV10 gave after the learned potential's quench.", "known_error": "It was about 4% under the measured density in 32 chalcogenide glasses and films.", "g_per_cm3": 5.49}, "thermal_conductivity": {"method": "Calculated by the harmonic theory of Allen and Feldman, in r²SCAN+rVV10 without spin, by our plane-wave PAW DFT code. That relaxed the cell's atoms again at its volume, to 0.003 eV/Å, and found its force constants by perturbation theory, at 300 eV and Γ. They were interpolated to 4×4×4 wavevectors. The long-ranged forces of the Born charges are left out in this cell, where the filled and empty levels at that k-point, which may be a defect's, lie within 0.5 eV, and the levels there are smeared by 0.05 eV. A mode's diffusivity sums its couplings to the others by the heat flux, and we gave that sum's delta function a Gaussian's standard deviation of 0.28 meV, which is four spacings of the lower half of the modes. The modes have Bose–Einstein statistics, and the structure is frozen at every temperature. Anharmonicity, the long free paths of sound waves, any electrons' heat and a film's interfaces are left out.", "known_error": "It usually reads low, and it failed its check on changes. For about 35 chalcogenide glasses and films at room temperature, it gave a median of about 0.75 of the measured value, and 0.6 to 1.15 for eight in ten. Most bulk selenides read about 0.7, as did Ge₂Sb₂Te₅, the best-measured film, while one laboratory's films and two Te-rich glasses mostly read high. It followed the changes among bulk Ge–Ga–Se glasses, but among like tellurides it did worse than assuming none. Other temperatures are unchecked, and many such glasses soften or crystallise below 600 K.", "at_300_k_w_per_m_k": 0.152, "along_x_y_and_z_at_300_k_w_per_m_k": [0.148, 0.156, 0.152], "by_temperature_w_per_m_k": {"100 K": 0.143, "150 K": 0.148, "200 K": 0.15, "250 K": 0.151, "300 K": 0.152, "400 K": 0.152, "500 K": 0.153, "600 K": 0.153}}, "run_times": ["r²SCAN+rVV10 relaxation, perturbation theory and Allen–Feldman sums in our DFT code (100 atoms): 2,781 s on 16 vCPUs (AMD EPYC)."]}